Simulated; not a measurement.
{"material": "amorphous Sn₁₀Te₉₀", "family": "selector and phase-change alloys", "design": {"base": "Te", "second": "Sn", "second_percent": 10, "third": null, "third_percent": 0, "fourth": null, "fourth_percent": 0}, "nominal_atomic_percent": {"Sn": 10.0, "Te": 90.0}, "method": "A learned potential (a NEP) cooled 6 melts of about 100 atoms (starting temperature 1200 K) at 0.7 to 2.1 K/ps, under 0.3 GPa, and another, PET-MAD, annealed them. r²SCAN+rVV10 then relaxed each glass's atoms and volume at 0 K. The melts were cooled under a load, which was chosen to bring six trial glasses near their measured densities. So fast a quench leaves more disorder than a real glass has, and the composition may really crystallise or unmix. VASP then calculated the cells in r²SCAN+rVV10 at one k-point, without spin. A cell counts as relaxed if no force is over 0.15 eV/Å. A learned potential proposes how the ions follow a strain or a field, and directions in which it slides are pinned. That can leave one cell's modulus a fifth too high. The moduli are Voigt's averages, an upper bound. Neighbours are counted within 0.4 Å of the sum of their covalent radii but not across four-membered rings, and their means are over the atoms. The mean bond length averages each kind of bond's median. The formation energy is from the elements' crystals and molecules, whose runs had their own cutoff and k-meshes, with no correction. The electrons' responses are plain r²SCAN's. The spectrum is of independent electrons on a finer mesh, with the empty bands raised by HSE06's shift. Tauc's line is fitted where α is 100,000 to 400,000 per cm. The index is at 1550 nm, from that spectrum alone. The index leaves out the defects' absorption, below the Tauc gap or under 0.25 eV in r²SCAN. A nearly gapless cell's index can be a fifth from the others'.", "check_against_measurements": {"summary": "Against measurements on chalcogenide films and glasses, this method's mean error, and its root-mean-square error in a change, were: density 3% low and 4% (32 cases, and 1 with no value); Young's modulus 14% low and 20% (32 cases); index 7% high and 11% (18 cases); dielectric constant κ 4% high and 24% (8 cases, and 2 with no value); Tauc gap 22% low and 29% (27 cases). Over amorphous materials of all sorts, they were 1% high and 2% for 50 bond lengths, and 1% high and 13% for 53 coordination numbers. Between like materials the Tauc gap did no better than predicting no change. There were too few cases to judge dielectric constant κ. No formation energy or thermal conductivity was compared.", "properties": {"density": {"bar": "met", "least_change_taken_as_resolved": "10%"}, "Young's modulus": {"bar": "missed, with an error in a change of 20%, against a bar of 13% and 44% for predicting no change", "least_change_taken_as_resolved": "22%"}, "refractive index": {"bar": "missed, with an error in a change of 11%, against a bar of 3.5% and 22% for predicting no change", "least_change_taken_as_resolved": "13%"}, "mean bond length": {"bar": "missed, with an error in a change of 2.7% among films, against a bar of 2% and 22% for predicting no change", "least_change_taken_as_resolved": "4%"}, "mean coordination number": {"bar": "missed, with an error in a change of 13% (15% among films), against a bar of 10% and 69% for predicting no change", "least_change_taken_as_resolved": "17%"}}, "failed": {"Tauc gap, between like materials": "an error in a change of 29%, against a bar of 9% and 24% for predicting no change"}}, "remarks": ["Tauc's line is fitted to the cells' mean r²SCAN spectrum of independent electrons, raised by that much, where α is 100,000 to 400,000 cm⁻¹."], "caution": "Some of these results are doubtful; see the notes after them.", "density_g_per_cm3": {"mean": 5.828, "standard_error": 0.033, "cells": 5}, "youngs_modulus_gpa": {"mean": 18.951, "standard_error": 0.627, "cells": 5}, "refractive_index": {"mean": 5.271, "standard_error": 0.062, "cells": 4}, "tauc_gap_ev": {"mean": 0.334, "standard_error": 0.091, "cells": 4}, "mean_coordination": {"mean": 2.532, "standard_error": 0.039, "cells": 5}, "mean_bond_length_angstrom": {"mean": 2.902, "standard_error": 0.007, "cells": 5}, "formation_energy_ev_per_atom": {"mean": 0.065, "standard_error": 0.002, "cells": 5}, "reuss_lower_bound_on_youngs_modulus_gpa": 15.629, "neighbours": {"Sn": {"Te": {"number": 3.58, "median_distance_angstrom": 2.994}}, "Te": {"Sn": {"number": 0.398, "median_distance_angstrom": 2.994}, "Te": {"number": 2.018, "median_distance_angstrom": 2.866}}}, "spectrum": {"note": "Near and below the gap it includes the defect states that so fast a quench leaves.", "photon_energy_ev": [0.3, 0.8, 1.3, 1.8, 2.3, 2.8, 3.3], "epsilon_2": [22.471, 14.06, 20.114, 24.11, 23.501, 19.392, 14.433]}, "notes_on_the_results": {"remarks": ["1 of the 6 melts showed Bragg peaks at first, and ended amorphous only when cooled again, faster.", "1 of the 6 melts ended with crystallites or stacked layers, and is left out.", "Cell 1 gave no response to a field. Its gap in r²SCAN is under 0.25 eV, which is too narrow for a finite field.", "Cell 2 gave no response to a field. Its gap in r²SCAN is under 0.25 eV, which is too narrow for a finite field.", "Cell 3 gave no response to a field. Its gap in r²SCAN is under 0.25 eV, which is too narrow for a finite field.", "Cell 4 gave no response to a field. Its gap in r²SCAN is under 0.25 eV, which is too narrow for a finite field.", "HSE06's highest filled and lowest empty levels at Γ, which may be a defect's, lie 0.52, 0.45, 0.38, 0.22 eV apart in the cells. It puts the six levels on each side of the gap 0.22 eV further apart, on average, than r²SCAN does.", "The cells' own indices are 5.113, 5.406, 5.255, 5.324, and those cells' mean density is 5.851 g/cm³.", "These cells' mean spectrum absorbs at the index's wavelength (α is about 100,000 cm⁻¹), so that figure is the real part."]}, "run_times": ["melt and quench on a learned NEP in LAMMPS, and an anneal on PET-MAD-S 1.6, 6 runs (100 atoms): 909 to 1,112 s each on 4 vCPUs (AMD EPYC).", "r²SCAN+rVV10 relaxation in VASP, 5 runs (100 atoms): 876 to 2,179 s each on 16 vCPUs (AMD EPYC, Intel Xeon).", "a step, with no result, 4 runs: 64 to 140 s each on 16 vCPUs (AMD EPYC, Intel Xeon).", "r²SCAN+rVV10 elastic constants in VASP, 5 runs (100 atoms): 1,296 to 2,847 s each on 16 vCPUs (AMD EPYC, Intel Xeon).", "HSE06 levels in VASP, 4 runs (100 atoms): 210 to 354 s each on 16 vCPUs (AMD EPYC, Intel Xeon).", "r²SCAN optical spectrum in VASP, 4 runs (100 atoms): 451 to 905 s each on 16 vCPUs (AMD EPYC, Intel Xeon)."]}